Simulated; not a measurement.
{"material": "amorphous SiO₂/largely crystalline HfO₂ with an oxide layer of 75% La and 25% P", "family": "dipole layers between amorphous silica and largely crystalline hafnia", "design": {"dopant": "La", "codopant": "P", "share": 25}, "added_cations_1e14_per_cm2": {"La": 5.44, "P": 1.81}, "method": "Learned potentials made this structure. NEP89 quenched the two films, and PET-MAD relaxed them, and then, with every mass set to 25 u, melted the middle of the stack at 5000 K, held it at 3200 K for 4.5 ps, cooled it to 1400 K in 9 ps and then to 100 K, and relaxed it. r²SCAN at 500 eV (PAW, Γ point, dipole correction) then relaxed it for up to 12 steps, towards 0.12 eV/Å. Atoms tagged 0 stayed where the potentials put them, and those tagged 2 moved as one body. The undoped stacks' and crystalline oxides' values were calculated beforehand in the DFT code, with the same PAW files. A threshold shift is the vacuum step of a blank, which is the same stack with a layer of HfO₂, less this stack's. In trials with P alone, no chain of bonds joined the silica to the hafnia in 3 of 16 cells. The shift of such a cell is that of two separate faces with the oxide between them, and not of a bonded gate stack.", "check_against_measurements": "This method missed its check: for six elements, differences between mean shifts were 0.32 V off, where 0.25 was allowed and predicting no change gives 0.44. That supports a large change's direction, and not its size. The other quantities are unchecked. No measured shift was compared for P.", "limits": "There is no silicon channel, gate metal or fixed charge, and the layer was put at the interface by hand. The potentials have no explicit long-range electrostatics. PET-MAD's energies favour large dipoles more than r²SCAN's do, so it probably exaggerates differences between layers. The slab's free faces can set its gap. The melt's height is fixed by an assumed volume for each oxide, which the added thickness mostly repeats.", "note": "This is one small glass. Its step scatters from glass to glass by 0.6 to 1.2 V, depending on the layer, so only the mean of many is a prediction. A state's shares are as the DFT code divides it among the atoms, and another division would give other shares.", "zero_of_the_shifts": "The blank only adds HfO₂ to HfO₂, which should shift nothing, yet its vacuum step lies 0.26 ± 0.05 V from that of the stack with no layer, for an unknown cause. So the zero of these shifts is unsure by about that much, and those from the blank were mostly more negative than the measured ones.", "threshold_shift_of_all_cells_V": {"mean": -0.515, "standard_error": 0.074, "cells": 128, "mean_from_the_stack_with_no_layer": -0.25}, "r2SCAN": {"vacuum_step_hafnia_less_silica_eV": -1.703, "slab_gap_eV": 4.031, "highest_filled_state_shares": {"Si": 0.0, "O": 0.94, "Hf": 0.03, "La": 0.03, "P": 0.0}, "lowest_empty_state_shares": {"Si": 0.0, "O": 0.47, "Hf": 0.53, "La": 0.0, "P": 0.0}, "threshold_shift_V": 0.163, "largest_force_left_eV_per_angstrom": 0.134, "dopants": {"La": {"effective_coordination_number": 5.72, "oxygen_bond_angstrom": 2.44, "share_of_its_oxygens_on_Si": 0.2, "share_of_its_oxygens_on_Hf": 0.7}, "P": {"effective_coordination_number": 3.97, "oxygen_bond_angstrom": 1.53, "share_of_its_oxygens_on_Si": 0.12, "share_of_its_oxygens_on_Hf": 0.38}}, "Si_O_Si_bridges": 44, "oxygens_on_one_Si": 8, "O_O_bonds": 0}, "structure_from_the_learned_potentials": {"cell_angstrom": [10.5, 10.5, 30.0], "elements": "Si O Si O O O O Si Si Si O Si Si O O O O O Si O O O Si Si O O Si O O Si Si O Si O O O O O Si O O Si O O O O O Si Si O O O O Si Si O O O O O O Si Si O O O O Si O Si O O O Hf Hf O Hf Hf O Hf Hf O O O O O O O O O Hf Hf Hf O O O O O O O Hf Hf Hf Hf O O O O Hf O O O Hf O O Hf O O O O O Hf O O O O O Hf O O O O Hf O Hf Hf Hf Hf O O O O O Hf La La O O La O O O P O O La La O O O O La O P O O", "tags": "1111100100001101100111010101011000010011100001010010110000011100101110112221112112112111112221111212111212121111121222121121221211121111121112211111111111111111111111", "positions_angstrom": [[6.626, 6.872, 9.808], [7.32, 1.858, 11.666], [0.489, 3.654, 10.423], [3.052, 1.042, 12.236], [7.087, 0.378, 9.579], [4.228, 0.771, 6.036], [3.615, 0.023, 8.391], [0.77, 6.52, 10.046], [8.544, 1.323, 6.152], [1.654, 8.799, 6.657], [7.317, 7.693, 6.134], [6.32, 3.353, 6.188], [8.725, 8.586, 13.774], [7.188, 3.739, 9.898], [10.498, 6.438, 8.578], [6.531, 6.105, 11.217], [8.313, 4.15, 12.441], [3.289, 8.769, 6.487], [4.272, 9.977, 7.006], [7.764, 8.019, 10.133], [7.543, 9.312, 14.557], [8.744, 9.008, 12.243], [1.027, 1.058, 5.868], [5.771, 3.312, 9.207], [3.034, 5.487, 8.053], [5.19, 2.066, 10.072], [7.544, 6.204, 6.776], [0.01, 7.78, 10.742], [8.376, 9.32, 8.017], [6.233, 1.024, 10.76], [8.118, 3.211, 11.15], [3.107, 3.1, 7.162], [0.102, 6.146, 6.998], [7.594, 2.522, 5.604], [7.888, 10.376, 5.736], [0.16, 2.197, 17.599], [9.104, 5.886, 6.469], [1.35, 9.315, 8.198], [1.579, 1.265, 11.666], [9.527, 10.125, 10.068], [0.297, 5.197, 10.873], [2.081, 4.222, 7.698], [1.308, 1.248, 7.473], [0.946, 4.78, 6.69], [2.177, 1.953, 5.09], [1.358, 2.86, 11.529], [8.712, 1.345, 7.797], [4.265, 0.1, 12.726], [7.343, 9.203, 6.737], [6.665, 4.953, 6.196], [5.374, 10.405, 11.545], [1.139, 9.95, 5.609], [3.708, 9.304, 13.415], [3.831, 5.949, 9.372], [8.544, 0.18, 8.921], [5.803, 9.532, 7.128], [6.145, 2.661, 7.667], [0.892, 7.412, 6.348], [7.179, 6.339, 8.355], [9.974, 6.299, 16.354], [1.304, 3.661, 9.02], [9.129, 8.662, 10.726], [2.012, 0.276, 8.585], [4.918, 3.121, 5.352], [2.44, 6.515, 10.168], [10.025, 1.533, 5.508], [1.606, 0.662, 10.124], [0.053, 0.439, 14.409], [4.716, 4.532, 9.532], [3.613, 2.255, 5.862], [4.981, 7.11, 9.441], [5.912, 2.568, 19.985], [2.129, 9.66, 23.062], [9.135, 7.988, 24.192], [0.396, 5.552, 22.584], [1.128, 4.704, 18.105], [9.183, 2.621, 22.066], [7.401, 0.062, 16.095], [9.145, 4.562, 23.089], [4.18, 5.338, 18.531], [5.751, 7.678, 20.42], [7.386, 6.743, 24.32], [7.93, 1.354, 17.654], [7.424, 1.06, 21.722], [5.633, 1.596, 23.766], [5.32, 0.355, 16.017], [0.895, 8.867, 19.964], [5.447, 7.128, 18.514], [1.157, 8.383, 16.976], [4.03, 6.036, 20.591], [3.876, 0.261, 23.599], [7.377, 0.26, 23.61], [5.633, 7.997, 24.185], [7.354, 8.848, 20.471], [3.719, 3.386, 18.428], [4.038, 8.729, 20.304], [1.875, 2.264, 19.937], [3.888, 9.183, 24.902], [9.294, 7.309, 18.729], [9.136, 1.592, 23.782], [0.592, 6.717, 17.947], [0.202, 3.349, 19.212], [3.949, 1.668, 19.458], [3.896, 5.555, 22.582], [8.838, 4.179, 18.151], [2.135, 1.596, 23.764], [7.199, 5.884, 20.537], [2.124, 7.089, 22.385], [9.934, 5.433, 14.582], [3.86, 3.634, 21.576], [9.266, 10.108, 19.521], [3.883, 1.196, 21.657], [2.073, 2.641, 21.982], [5.646, 4.569, 23.079], [5.532, 0.258, 19.125], [0.375, 0.258, 23.609], [5.626, 7.088, 22.38], [3.885, 6.741, 24.323], [6.775, 2.11, 15.29], [0.381, 9.178, 24.91], [0.065, 3.626, 15.33], [7.5, 0.553, 19.609], [7.375, 9.181, 24.91], [0.47, 6.395, 20.622], [2.145, 4.566, 23.08], [0.386, 6.737, 24.329], [7.396, 3.647, 21.692], [7.401, 5.553, 22.582], [0.334, 3.763, 21.381], [6.113, 4.737, 18.213], [8.11, 4.555, 15.449], [5.635, 9.661, 23.05], [7.336, 4.011, 19.559], [1.016, 6.358, 14.01], [8.888, 2.945, 16.352], [9.417, 8.254, 20.426], [5.588, 2.704, 22.066], [2.132, 7.992, 24.19], [2.61, 6.834, 18.606], [8.878, 2.453, 20.003], [0.332, 1.284, 21.892], [9.138, 7.085, 22.384], [9.129, 9.656, 23.064], [2.365, 7.627, 20.43], [0.708, 10.382, 18.036], [1.946, 8.309, 14.542], [0.49, 0.743, 12.822], [3.837, 7.654, 15.844], [4.516, 9.198, 17.662], [8.571, 6.966, 13.958], [9.548, 2.9, 10.403], [5.142, 1.151, 13.682], [5.319, 1.649, 15.124], [3.004, 0.522, 18.124], [10.133, 9.293, 14.36], [6.604, 5.424, 13.297], [7.593, 6.538, 17.141], [9.234, 1.096, 15.186], [3.715, 5.29, 16.489], [1.317, 0.548, 15.399], [4.25, 2.632, 15.467], [2.15, 3.097, 16.379], [5.896, 6.298, 15.588], [4.362, 6.261, 15.438], [4.085, 5.838, 14.021], [7.052, 9.087, 17.3]]}, "structure_after_r2SCAN": {"cell_angstrom": [10.5, 10.5, 30.0], "elements": "Si O Si O O O O Si Si Si O Si Si O O O O O Si O O O Si Si O O Si O O Si Si O Si O O O O O Si O O Si O O O O O Si Si O O O O Si Si O O O O O O Si Si O O O O Si O Si O O O Hf Hf O Hf Hf O Hf Hf O O O O O O O O O Hf Hf Hf O O O O O O O Hf Hf Hf Hf O O O O Hf O O O Hf O O Hf O O O O O Hf O O O O O Hf O O O O Hf O Hf Hf Hf Hf O O O O O Hf La La O O La O O O P O O La La O O O O La O P O O", "tags": "1111100100001101100111010101011000010011100001010010110000011100101110112221112112112111112221111212111212121111121222121121221211121111121112211111111111111111111111", "positions_angstrom": [[6.614, 6.888, 9.788], [7.326, 1.776, 11.615], [0.515, 3.569, 10.384], [3.15, 1.061, 12.248], [7.065, 0.428, 9.473], [4.228, 0.771, 6.036], [3.615, 0.023, 8.391], [0.729, 6.473, 10.056], [8.544, 1.323, 6.152], [1.654, 8.799, 6.657], [7.317, 7.693, 6.134], [6.32, 3.353, 6.188], [9.043, 8.205, 13.712], [7.246, 3.678, 9.905], [10.498, 6.438, 8.578], [6.62, 6.025, 11.134], [8.671, 3.928, 12.341], [3.289, 8.769, 6.487], [4.272, 9.977, 7.006], [7.698, 8.071, 10.138], [8.048, 8.652, 14.885], [8.683, 8.92, 12.316], [1.027, 1.058, 5.868], [5.8, 3.323, 9.202], [3.034, 5.487, 8.053], [5.181, 2.11, 10.082], [7.544, 6.204, 6.776], [-0.056, 7.719, 10.773], [8.376, 9.32, 8.017], [6.203, 0.998, 10.673], [8.242, 3.036, 11.05], [3.107, 3.1, 7.162], [0.102, 6.146, 6.998], [7.594, 2.522, 5.604], [7.888, 10.376, 5.736], [0.523, 1.864, 17.359], [9.104, 5.886, 6.469], [1.35, 9.315, 8.198], [1.667, 1.231, 11.65], [9.47, 10.115, 10.12], [0.235, 5.107, 10.805], [2.081, 4.222, 7.698], [1.308, 1.248, 7.473], [0.946, 4.78, 6.69], [2.177, 1.953, 5.09], [1.348, 2.822, 11.556], [8.712, 1.345, 7.797], [4.242, -0.123, 12.485], [7.343, 9.203, 6.737], [6.665, 4.953, 6.196], [5.309, 10.302, 11.262], [1.139, 9.95, 5.609], [3.562, 9.023, 12.897], [3.819, 5.942, 9.384], [8.544, 0.18, 8.921], [5.803, 9.532, 7.128], [6.145, 2.661, 7.667], [0.892, 7.412, 6.348], [7.179, 6.339, 8.355], [10.458, 5.888, 15.843], [1.375, 3.616, 9.024], [9.077, 8.646, 10.77], [2.012, 0.276, 8.585], [4.918, 3.121, 5.352], [2.406, 6.468, 10.191], [10.025, 1.533, 5.508], [1.654, 0.661, 10.116], [0.36, 0.073, 14.258], [4.758, 4.554, 9.513], [3.613, 2.255, 5.862], [4.962, 7.111, 9.468], [6.297, 2.158, 19.643], [2.554, 9.201, 22.72], [9.56, 7.53, 23.85], [0.821, 5.093, 22.242], [1.572, 4.32, 17.684], [9.605, 2.162, 21.718], [7.735, -0.197, 15.973], [9.57, 4.104, 22.748], [4.612, 4.941, 18.154], [6.161, 7.192, 20.074], [7.811, 6.285, 23.978], [8.211, 1.203, 17.439], [7.82, 0.603, 21.372], [6.058, 1.138, 23.424], [5.636, 0.034, 15.916], [1.298, 8.422, 19.68], [5.884, 6.748, 18.135], [1.59, 8.043, 16.618], [4.458, 5.561, 20.222], [4.301, -0.198, 23.257], [7.802, -0.198, 23.269], [6.058, 7.538, 23.844], [7.756, 8.361, 20.181], [4.128, 3.014, 18.037], [4.423, 8.218, 19.995], [2.286, 1.943, 19.623], [4.313, 8.724, 24.56], [9.766, 6.936, 18.33], [9.561, 1.134, 23.44], [1.006, 6.325, 17.457], [0.656, 3.078, 18.944], [4.295, 1.339, 19.152], [4.321, 5.097, 22.24], [9.277, 3.919, 17.836], [2.56, 1.138, 23.422], [7.605, 5.429, 20.189], [2.549, 6.631, 22.044], [10.209, 4.906, 14.039], [4.288, 3.181, 21.236], [9.654, 9.712, 19.272], [4.265, 0.764, 21.345], [2.498, 2.2, 21.686], [6.071, 4.11, 22.737], [5.715, -0.154, 18.975], [0.8, -0.2, 23.267], [6.051, 6.63, 22.038], [4.31, 6.283, 23.981], [7.089, 1.641, 14.904], [0.806, 8.72, 24.569], [0.367, 3.177, 14.956], [7.758, -0.014, 19.181], [7.8, 8.723, 24.569], [0.923, 5.833, 20.265], [2.57, 4.108, 22.739], [0.811, 6.279, 23.987], [7.814, 3.193, 21.36], [7.826, 5.094, 22.24], [0.77, 3.308, 21.111], [6.55, 4.322, 17.861], [8.431, 4.192, 15.211], [6.059, 9.203, 22.708], [7.75, 3.538, 19.226], [1.323, 5.732, 13.466], [9.295, 2.629, 16.147], [9.808, 7.845, 20.073], [6.023, 2.236, 21.729], [2.557, 7.533, 23.849], [3.023, 6.45, 18.222], [9.377, 2.174, 19.672], [0.768, 0.826, 21.554], [9.563, 6.627, 22.042], [9.554, 9.197, 22.723], [2.734, 7.13, 20.077], [1.024, 10.011, 17.753], [2.214, 7.659, 14.125], [0.597, 0.578, 12.713], [4.209, 7.461, 15.51], [4.715, 8.825, 17.486], [8.957, 6.588, 13.601], [9.625, 2.718, 10.235], [5.303, 0.546, 13.56], [5.614, 1.227, 14.896], [3.288, 0.205, 17.819], [10.528, 8.91, 14.091], [6.809, 5.135, 13.092], [8.062, 6.019, 16.806], [9.548, 0.634, 15.105], [4.117, 5.043, 16.133], [1.639, 0.281, 15.197], [4.63, 2.313, 15.166], [2.464, 2.624, 16.047], [6.265, 6.079, 15.268], [4.731, 6.069, 15.145], [4.391, 5.707, 13.715], [7.49, 9.166, 17.525]]}, "run_times": ["melt and quench of 2 cells with the learned potential PET-MAD, 64 runs (166 atoms): 2,518 to 6,995 s each on 4 vCPUs (AMD EPYC, Intel Xeon).", "r²SCAN relaxation, 128 runs (166 atoms): 120 to 967 s each on 16 vCPUs (AMD EPYC, Intel Xeon).", "HSE06 single point, 4 runs (166 atoms): 465 to 1,938 s each on 16 vCPUs (AMD EPYC, Intel Xeon)."]}